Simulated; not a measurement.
{"formula": "Y3Zn3Al2", "space_group": "Cmcm", "property": "Bader charges", "method": {"name": "r²SCAN, with Bader's analysis of the density", "program": "our DFT code", "known_error": "In our tests on over 100 crystals, our DFT code's and VASP's mean charges of an element differed by 0.01 e in the median, and by about 0.3 e at most, in perchlorates, where our DFT code's match a calculation with all the electrons."}, "notes": ["Sites are numbered by element in the order of the structure's list, and are given only where an element's atoms differ by 0.05 e or more.", "A Bader charge is not an oxidation state: in a salt it's usually smaller, and in an alloy it also counts how the atoms share the space.", "Our own script averages the atoms' charges, and gives any maximum of the density on a bond between two like atoms of a non-metal or metalloid to those atoms.", "Electrons between the atoms, as in an electride, count as an atom's unless the density has a maximum there."], "caution": "The crystal's structure or ground state is in some doubt; see the notes after the results.", "values": {"mean_charges_e": {"Y": 1.53, "Zn": -1.5, "Al": -0.05}, "charges_of_unlike_sites_e": {"Zn1": -1.74, "Zn2": -1.38}, "mean_basin_volumes_Å3": {"Y": 17.7, "Zn": 25.8, "Al": 19.5}}, "structure": {"cell": {"a": 4.353, "b": 10.776, "c": 14.467}, "sites": [["Y", "4c", 0, 0.13, 0.25], ["Y", "8f", 0, 0.4154, 0.1119], ["Zn", "4c", 0, 0.8371, 0.25], ["Zn", "8f", 0, 0.1099, 0.0367], ["Al", "8f", 0, 0.2917, 0.5943]], "relaxed_in": "r²SCAN", "starting_structure": "a calculated one from the Alexandria database"}, "ground_state": {"method": "r²SCAN", "program": "our DFT code", "energy_above_hull_meV_per_atom": 11, "magnetic_order": "ferromagnetic", "kind_of_order_is_decided_in_this_method": false}, "notes_on_the_results": {"notes": ["The remaining notes are on the crystal's structure and ground state.", "The magnetic order is undecided, since a rougher run with opposed spins, which are slight within the atomic spheres, ended near or below parallel spins and wasn't followed up. DFT often gives a metal weak moments that the real one lacks, so this one's may not be real."]}, "run_times": {"this_property": ["Our DFT code, r²SCAN single point with Bader charges, 2 runs (16 atoms, 288 k-points, spin-polarised): 74 to 78 s each on 16 vCPUs (AMD EPYC)."]}}